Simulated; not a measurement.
{"formula": "AgBi3O2(PO4)2", "space_group": "P1", "property": "point defect", "of": {"defect": "interstitial H"}, "method": {"name": "HSE06 supercell at one k-point, with the atoms held where r²SCAN left them after a search in PBEsol, and corrected for its size", "program": "VASP 6.6.1, with our DFT code for the band gap and the permittivities, and pydefect 0.10.1 for the correction"}, "notes": ["Charges from +1 to −1 were calculated, in a supercell of 80 atoms whose images lie 10.8 Å apart. There, at one mean-value k-point, away from Γ, VASP relaxed twelve defect structures with PBEsol, and then, with r²SCAN, the best at each charge that the defect held. A relaxation stops, often at its first step in the second functional, once it is predicted to gain under 4 meV more in the first or 8 meV in the second, and that gain is counted. One that runs out of steps may have up to 50 meV left. The size correction (after Kumagai and Oba) uses a static permittivity of 17 to 32 by axis.", "Only its likeliest places were calculated, so a lower one may have been missed. Only the nearest neighbours are listed, so longer bonds may be left out.", "In such a compound of Bi, HSE06's gap may be too wide as well as too narrow, and the levels' depths err with it.", "The remaining notes are on the crystal's structure and ground state.", "r²SCAN puts Cu's and Ag's filled d levels too high, so such a compound's gap is typically 0.8 to 1.5 eV too narrow, and can close.", "With spin–orbit coupling a gap in r²SCAN is usually too narrow, so it needn't be nearer the real one than the gap without."], "structure": {"cell": {"a": 5.673, "b": 6.636, "c": 6.885, "alpha": 105.64, "beta": 109.56, "gamma": 99.34}, "sites": [["Ag", "1a", 0, 0, 0], ["Bi", "1a", 0.18, 0.5857, 0.072], ["Bi", "1a", 0.4304, 0.1922, 0.7336], ["Bi", "1a", 0.7499, 0.4104, 0.327], ["P", "1a", 0.3911, 0.6506, 0.6555], ["P", "1a", 0.8098, 0.9665, 0.4295], ["O", "1a", 0.2112, 0.6411, 0.4251], ["O", "1a", 0.2132, 0.5123, 0.7303], ["O", "1a", 0.3527, 0.3189, 0.064], ["O", "1a", 0.5036, 0.8876, 0.8157], ["O", "1a", 0.5965, 0.0818, 0.4408], ["O", "1a", 0.6054, 0.5406, 0.6436], ["O", "1a", 0.6696, 0.7254, 0.2754], ["O", "1a", 0.8249, 0.3502, 0.0138], ["O", "1a", 0.9751, 0.0839, 0.3334], ["O", "1a", 0.9912, 0.9746, 0.6555]], "relaxed_in": "r²SCAN", "starting_structure": "a guess, made by putting other elements into another crystal's structure, and relaxing or resizing it with learned potentials"}, "values": {"host_band_gap_eV": 3.72, "stable_charges": [1, -1], "transition_levels": [{"charges": "+1/-1", "above_valence_band_eV": 2.86, "below_conduction_band_eV": 0.86}]}, "ground_state": {"method": "r²SCAN", "program": "our DFT code", "energy_above_hull_meV_per_atom": 5, "magnetic_order": "none"}, "notes_on_the_results": {"notes": ["VASP then ran HSE06 on four of the defect's structures and on the perfect cell, with the atoms held. Those are the states that were stable in r²SCAN or might become so, and the hybrid hasn't tested any other charge. The valence-band top is the perfect cell's highest level, moved by r²SCAN's step from its k-point to the true top, and the gap of 3.7 eV is HSE06's by our DFT code. These values leave out spin–orbit coupling, which narrows the ground state's gap by 0.46 eV.", "As the Fermi level rises through the gap, the defect's charge goes from +1 to −1. (+1/−1) lies 2.86 eV above the valence-band top and 0.86 eV below the conduction-band bottom. It takes more than one electron at once (negative U), and there the charge 0 lies 0.20 eV higher.", "Counting from the valence-band top, the study from r²SCAN's energies, in the same gap, has (+1/0) at 2.73 eV; (0/−1) at 2.79 eV. That study's energy at a charge of 0 isn't plain r²SCAN's, whose self-interaction tends to spread a carrier. The trapped electron's energy is taken from its orbital, as calculated in the same structure without that carrier.", "At a charge of +1, it has 1 O at 0.98 Å. At a charge of −1, it has 1 Ag at 1.70 Å and 1 Bi at 2.00 Å.", "With self-interaction taken out, the study in r²SCAN traps an electron 0.99 eV from the conduction-band bottom, at a charge of 0. Methods can differ by half an eV or more on such a carrier, even on one structure."], "on_the_method": {"known_error": "This sort of defect wasn't checked systematically, but donors' levels deeper than 0.1 eV were 0.3 eV from measured ones on average, and anion vacancies' 0.5 eV."}}, "run_times": {"this_property": ["Our DFT code, r²SCAN single point (16 atoms, 48 k-points): 19 s on 4 vCPUs (AMD EPYC).", "Our DFT code, HSE06 single point with band energies (16 atoms, 48 k-points, bands at 3 k-points): 3.0 min on 16 vCPUs (AMD EPYC).", "Our DFT code, r²SCAN single point with band energies (16 atoms, 100 k-points, bands at 4 k-points): 12 s on 16 vCPUs (AMD EPYC).", "Our DFT code, r²SCAN DFPT Γ-point phonons, permittivity and Born charges with their ground state (16 atoms, 80 k-points, further k-points of its own for the field's response): 92 s on 16 vCPUs (AMD EPYC).", "pydefect, finite-size charge corrections, 19 runs: 2 to 4 s each on 4 vCPUs (AMD EPYC), summing to 53 s.", "Its runs, timed or not, include those on the perfect crystal, and the semilocal search for the defect's structures."]}}